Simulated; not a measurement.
{"formula": "YRu2GeSi", "space_group": "I4mm", "property": "optical response and colour of a metal", "method": {"name": "r²SCAN", "program": "dft", "known_error": "In our tests on 21 metals, its reflectance near 633 nm missed the measured one by 4 percentage points in the median, but by 19 to 28 in copper, TiN and AuAl₂, and in an earlier test by 38 in VN."}, "notes": ["The spectrum is that of independent particles, without local fields or spin–orbit coupling. The free electrons' damping isn't calculated, but taken as 0.1 eV. The transitions between bands are smeared by 0.1 eV, and their lifetimes, which would smooth peaks and dips, are left out.", "A reflectance is a flat surface's at normal incidence, and the colour is that of its mirror reflection in daylight. They and ε are means over polarisations. The film is free-standing and has that mean ε, and the sunlight is AM1.5G. The sphere is far smaller than the wavelength, and a value for a range is a mean over photon energy.", "The lowest plasmon is taken as the first energy at which ε₁ rises through zero with an ε₂ under 2, or under 5 if that zero is sharp. The strongest peak of energy loss can lie far higher. Over 8 eV ε₁ often grazes zero, so the plasmon can be many eV wide, and another zero could have counted. Its energy hasn't been tested against measurement."], "structure": {"cell": {"a": 4.199, "c": 9.679}, "sites": [["Y", "2a", 0, 0, 0], ["Ru", "4b", 0, 0.5, 0.2453], ["Ge", "2a", 0, 0, 0.3728], ["Si", "2a", 0, 0, 0.6365]], "relaxed_in": "r²SCAN", "starting_structure": "a calculated one from the Open Quantum Materials Database"}, "values": {"unscreened_plasma_energy_of_free_electrons_eV": 4.46, "least_unscreened_plasma_energy_over_polarisations_eV": 3.96, "polarisation_of_plasmon_and_onset": "along c", "lowest_plasmon_eV": 18.04, "interband_onset_eV": null, "reflectance_percent": {"450 nm": 38, "550 nm": 46, "633 nm": 47, "650 nm": 47}, "permittivity_at_633_nm": {"ε1": 6.0, "ε2": 16}, "interband_ε2": {"0.5 eV": 33, "0.75 eV": 33, "1 eV": 18, "1.25 eV": 14, "1.5 eV": 9.8, "2 eV": 16, "3 eV": 10, "5 eV": 8.8}, "colour_CIELAB": {"L*": 73, "a*": -1, "b*": 8, "C*": 8}, "sunlight_absorbed_by_an_opaque_piece_percent": 49, "daylight_through_a_10_nm_film_percent": 30, "width_of_hyperbolic_range_eV": 0.0, "absorption_of_a_small_sphere_in_water_um2_per_um3": {"400 to 700 nm": 17, "700 to 1350 nm": 8.3}, "mean_interband_ε2_from_800_to_2500_nm": 22}, "ground_state": {"method": "r²SCAN", "program": "dft", "energy_above_hull_meV_per_atom": 0, "magnetic_order": "none"}, "notes_on_the_results": {"notes": ["The free electrons' plasma energy is 4.46 eV (4.0 across c and 5.3 along c). The plasmon is given for light polarised along c, where the crystal conducts best. That polarisation's ε₁ first rises through zero at 2.33 eV, but with an ε₂ of 8.0 that is too damped to count as a plasmon. The lowest zero that is sharp, or has little loss, is the plasmon at 18.04 eV.", "Up to 8 eV, the mean ε₂ of the transitions between bands has local peaks of 40 at 0.6 eV, 16 at 2.0 eV and 9.9 at 7.4 eV. For light polarised along c, the ε₂ of the transitions between bands is already over 1 at 0.3 eV, the lowest energy that is looked at, so no onset is given. A clear window, in which it stays under 1 just above the plasmon, is looked for only where the plasmon lies under 5 eV.", "At 633 nm, by axis, ε is 9.7 + 19i across c and −1.3 + 10i along c. Depending on the polarisation, it reflects 48% across c and 45% along c, a contrast of 3 points.", "The absorption of a small sphere of it in water has no strong, clear peak between 0.5 and 5 eV, but rises to 47 μm² per μm³ by 5 eV. The sphere's plasmon needs ε₁ near −3.5 and a small ε₂.", "From 1.32 eV to 2.33 eV, ε₁ is negative for one polarisation and positive for another, and that is the widest of several such stretches. But to count as hyperbolic it has to be larger in size than ε₂ in both, and no such range is 0.05 eV wide. Within that stretch it comes nearest at 1.51 eV, where ε is 6.2 + 10i across c and −6.2 + 11i along c."]}, "run_times": {"this_property": ["r²SCAN single point with independent-particle optics (5 atoms, 864 k-points, 41 empty bands, k·p interpolation between the k-points): 4.7 min on 4 vCPUs (AMD EPYC)."]}}